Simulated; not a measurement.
{"step": "CHNH2* → CHNH* + H*", "face": "tetragonal MoSi₂(110)", "about": "Part of a network of reactions for the thermal atomic layer deposition of MoSi2 on itself. The slab was cut from the crystal at rev-vdW-DF2's lattice (a = 3.215, c = 7.867 Å), and is 6.8 Å thick, with its lowest 50% of atoms held and Mo and Si outermost. In rev-vdW-DF2 its surface energy is 8% above that of the lowest face that was tried, (112), at chemical potentials midway between those of the film's equilibria with its two neighbouring solids. In rev-vdW-DF2's tests of this slab with Cl, CO and an adatom, a finer k-mesh than the energies' moved an energy of adsorption by up to 0.005 eV (0.2%), a wider cell (where the site was the same) by 0.007 eV (0.3%), and more held layers by 0.04 eV (2.1%), where the percentages are of those energies' mean size. The film is taken to be this form of the crystal, though it may grow in another, or be amorphous.", "method": "Plane-wave PAW DFT in our DFT code. rev-vdW-DF2 made the structures and vibrations, from starts that learned potentials proposed, and r²SCAN+rVV10, optB88-vdW and RPBE are single points on those structures. optB88-vdW is close kin to rev-vdW-DF2, so their agreement shows little, and RPBE has no dispersion, so it binds large fragments too weakly. A star marks what is adsorbed. Each fragment is alone in its cell on a clean face, where a film that grows is crowded and rough. Energies are electronic, with no zero-point energy unless they say so. The slab is Mo28Si56, with its lowest 42 atoms held, in a cell of 1.25 nm² by 25 Å, with a dipole correction. Its k-mesh is 2×2 shifted for structures and 3×3 for energies, which are extrapolated from a Gaussian smearing of 0.2 eV. Each energy had a search for lower electronic states. rev-vdW-DF2's also tested for a magnet, and the other methods have spin only where it found one. Wavenumbers are with the slab held still, so by the reduced mass the stretch of a bond to one of its atoms is too low, by up to about half where that atom is much the lighter. Reactants and products are each at their lowest found, and apart, from runs that aren't among those timed here. Atoms count as bonded within 1.22 times the sum of their covalent radii plus 0.1 Å, and hollows of different stacking aren't told apart.", "search": "The learned potential PET-MAD began 18 scans and 40 guesses with the bonds half made, and refined the lowest, which it also tried at 24 other places. Another learned potential climbed from 32 copies of the lowest tops. DFT tried 3 of the lowest paths, and a lower one may exist. Moves between sites and conformers are taken to be faster than the step. One calculator jumped between all these structures, which is the likely cause of any warning on its trajectory's energy.", "known_errors": ["Against 15 barriers of small molecules on Ru, Rh, Ir and NiAl, derived from measurements (three are those of functionals that match molecular beams, one of them RPBE), the mean absolute error was 0.41 eV (46% of the mean size) in rev-vdW-DF2, 0.50 (55%) in r²SCAN+rVV10, 0.35 (39%) in optB88-vdW and 0.16 (18%) in RPBE. On average rev-vdW-DF2 put the 7 from the gas 0.56 eV (77%) too low, the 5 splittings on the surface 0.29 eV (31%) too low and the 3 recombinations 0.28 eV (22%) too high. In rev-vdW-DF2, 29 differences between them of over 0.2 eV (0.87 on average) were 58% off, and 86% had the right sign. So rev-vdW-DF2 missed our pass mark (0.2 eV and 25%, with differences under 50% off and 85% right in sign). RPBE met it. Trends between faces are barely tested. No measured case had a halogen, a precursor or a large ligand, or was on Mo or a silicide.", "A random 162 steps were searched again on PET-MAD alone, about three times as hard and from another seed. In rev-vdW-DF2 its top was over 0.1 eV lower (about 14% of a typical barrier) in 24, and that much higher in 11. Only 10 of the lower ones were converged saddles that lead to the products, and those were at most 0.5 eV lower.", "As a test of the program alone, VASP made r²SCAN+rVV10 single points on the same structures for 1099 steps of smaller fragments without spin. Its barriers differed from our DFT code's by a mean 0.004 eV (0.6% of their mean size), and by at most 0.03."], "outcome": "The top is a saddle that was converged on DFT's forces, with a negative curvature along its mode. DFT relaxations from its two sides gave the structures before and after it. Those could stop at 0.05 eV/Å, so either may be a shelf and no true minimum.", "top_above_the_reactants_eV": {"rev-vdW-DF2": 0.94, "r²SCAN+rVV10": 1.02, "optB88-vdW": 0.98, "RPBE": 1.11, "range": "0.17 eV, 17% of their mean size (0.08 eV without RPBE)"}, "reaction_energy_eV": {"rev-vdW-DF2": -0.65, "r²SCAN+rVV10": -0.64, "optB88-vdW": -0.65, "RPBE": -0.47, "range": "0.18 eV, 30% of their mean size (0.01 eV without RPBE)", "signs": "agree"}, "rates": {"about": "By transition-state theory, at kT/h over the highest in free energy of the top and the two sides, with no tunnelling, diffusion or count of equivalent paths. Where two fragments meet, a constant is per site, and is to be multiplied by both coverages. The adsorbate's atoms vibrate harmonically on a rigid slab, with imaginary modes and those under 50 cm⁻¹ raised to that, which understates the entropy of what is loosely bound.", "°C": [200, 300, 400], "forward": {"rev-vdW-DF2_zero_point_change_to_the_top_eV": -0.19, "rev-vdW-DF2_prefactor_over_the_top_at_300_°C_per_s": "5.0e+12", "log10_rate_constant_per_s": {"rev-vdW-DF2": [4.7, 6.1, 7.1], "r²SCAN+rVV10": [3.8, 5.4, 6.5], "optB88-vdW": [4.2, 5.7, 6.8], "RPBE": [2.8, 4.6, 5.8], "range": [1.9, 1.5, 1.3], "range_without_RPBE": [0.9, 0.7, 0.6]}}, "backward": {"rev-vdW-DF2_zero_point_change_to_the_top_eV": -0.02, "rev-vdW-DF2_prefactor_over_the_top_at_300_°C_per_s": "5.2e+12", "log10_rate_constant_per_s": {"rev-vdW-DF2": [-3.9, -1.0, 1.0], "r²SCAN+rVV10": [-4.7, -1.6, 0.5], "optB88-vdW": [-4.4, -1.4, 0.7], "RPBE": [-4.0, -1.0, 1.0], "range": [0.8, 0.6, 0.5], "range_without_RPBE": [0.8, 0.6, 0.5]}}}, "in_rev-vdW-DF2": {"apart": {"CHNH2*": "C to 2 Si; N to 1 Mo", "CHNH*": "C to 1 Mo and 1 Si; N to 1 Mo and 1 Si", "H*": "H to 1 Mo"}, "along_the_path": {"before": {"eV_against_the_top_on_the_structures_mesh": -0.84, "parting_N3–H4_Å": 1.03, "bonded": "C to 1 Mo and 1 Si; N to 1 Si"}, "top": {"eV_against_the_top_on_the_structures_mesh": 0.0, "parting_N3–H4_Å": 1.41, "bonded": "C to 1 Mo and 1 Si; N to 1 Mo and 1 Si; H to 1 Mo"}, "after": {"eV_against_the_top_on_the_structures_mesh": -1.12, "parting_N3–H4_Å": 2.73, "bonded": "C to 1 Mo and 1 Si; N to 1 Mo and 1 Si; H to 1 Mo"}}, "at_the_top": {"bonds_to_the_slab_Å": {"C1–Si(s)": [1.88], "C1–Mo(s)": [2.28], "N3–Si(s)": [1.87], "N3–Mo(s)": [2.48], "H4–Mo(s)": [1.86]}, "own_bonds_Å": {"C1–H2": 1.1, "C1–N3": 1.48, "N3–H5": 1.03}, "bader_charge_e": -1.5, "bader_charges_e": {"C1": -0.68, "H2": 0.04, "N3": -1.25, "H4": 0.01, "H5": 0.39}, "work_function_eV": {"clean": 4.45, "with_it": 4.16}, "d_band_centre_of_the_bonded_atoms_when_clean_eV": -0.11, "largest_move_of_a_slab_atom_Å": 0.23, "wavenumbers_cm-1": "1231i 241 337 380 509 590 660 707 892 910 1081 1215 1527 2985 3319", "structure_Å": "C1 0.00 0.00 1.44; H2 -0.44 0.31 2.40; N3 0.82 -1.23 1.51; H4 -0.04 -2.33 1.71; H5 1.40 -1.38 2.35; Si(s) -1.13 -0.41 0.00; Mo(s) 0.78 1.56 -0.03; Si(s) 1.79 -0.92 -0.06; Mo(s) -0.05 -2.94 -0.06"}}, "run_times": ["a search for a fragment's poses with the learned potential PET-MAD (89 atoms): 203 s on 16 vCPUs (AMD EPYC).", "a search for a step's saddles with the learned potential PET-MAD (89 atoms): 1,046 s on 16 vCPUs (Intel Xeon).", "rev-vdW-DF2 search for a saddle and its ends in our DFT code, with the learned potential PET-MAD choosing the steps (89 atoms): 1,338 s on 16 vCPUs (Intel Xeon).", "rev-vdW-DF2 relaxation of a slab in our DFT code (84 atoms): 23 s on 16 vCPUs (AMD EPYC).", "rev-vdW-DF2 single point on a slab in our DFT code, with a search for lower electronic states, 3 runs (84 to 89 atoms): 23 to 383 s each on 16 vCPUs (AMD EPYC, Intel Xeon).", "r²SCAN+rVV10 single point on a slab in our DFT code, with a search for lower electronic states, 2 runs (84 to 89 atoms): 89 to 243 s each on 16 vCPUs (AMD EPYC, Intel Xeon).", "optB88-vdW single point on a slab in our DFT code, with a search for lower electronic states, 2 runs (84 to 89 atoms): 34 to 46 s each on 16 vCPUs (AMD EPYC).", "RPBE single point on a slab in our DFT code, with a search for lower electronic states, 2 runs (84 to 89 atoms): 37 to 128 s each on 16 vCPUs (AMD EPYC, Intel Xeon).", "searches for saddles and their ends with a learned potential, and not DFT (89 atoms): 22 s on one shared H100.", "rev-vdW-DF2 force constants of an adsorbate by finite differences in our DFT code (89 atoms): 1,014 s on 16 vCPUs (Intel Xeon)."]}